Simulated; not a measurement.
{"formula": "Tl4PbTe3", "space_group": "I4/mcm", "property": "relaxed structure and ground state", "method": {"name": "revPBE+D3", "program": "dft", "in_general": "The crystal is relaxed with density functional theory in a plane-wave PAW code, using revPBE+D3, with spin. That is revPBE, a GGA functional, with the D3(BJ) correction for dispersion forces. DFT starts from a learned potential's guess (PET-MAD or PET-OMat) where that lies near the starting structure, and from the starting structure too where the guess goes far. A few collinear magnetic orders are tried wherever a moment survives, and the relaxation keeps the starting symmetry unless such an order lowers it. All this is at 0 K, for perfectly ordered crystals, without zero-point energy, spin–orbit coupling or a Hubbard U."}, "structure": {"cell": {"a": 8.807, "c": 13.07}, "sites": [["Tl", "16l", 0.1461, 0.6461, 0.1607], ["Pb", "4c", 0, 0, 0], ["Te", "4a", 0, 0, 0.25], ["Te", "8h", 0.3377, 0.8377, 0]], "relaxed_in": "revPBE+D3", "starting_structure": "a measured one from the Crystallography Open Database", "before_relaxation": {"space_group": "I4/mcm", "cell": {"a": 8.849, "c": 13.059}, "sites": [["Tl", "16l", 0.1476, 0.6476, 0.162], ["Pb", "4c", 0, 0, 0], ["Te", "4a", 0, 0, 0.25], ["Te", "8h", 0.336, 0.836, 0]]}}, "values": {"volume_Å3_per_atom": 31.68, "density_g_per_cm3": 9.22, "formation_energy_eV_per_atom": -0.311, "band_gap_eV": 0.0, "magnetic_order": "none"}, "measured": ["Measured at an unlisted temperature: a = 8.849 Å and c = 13.059 Å (Inorganic Materials (USSR) 24, 1265, 1988; COD 1539243). The relaxed volume is 0.9% smaller. In the measured cell, the relaxed fractional coordinates put every atom within 0.03 Å of its measured place."], "notes_on_the_results": {"notes": ["Relaxed Tl₄PbTe₃: space group I4/mcm, 16 atoms in the primitive cell, 31.68 Å³ per atom, 9.22 g/cm³", "Neighbours: Tl has 5 Te (1 at 3.18, 2 at 3.44 and 2 at 3.57 Å) and 4 Tl (2 at 3.48, 1 at 3.49 and 1 at 3.64 Å). Pb has 6 Te (2 at 3.27 and 4 at 3.30 Å) [PbTe₆ octahedron]. Te1 has 2 Pb at 3.27 Å and 8 Tl at 3.57 Å. Te2 has 6 Tl (2 at 3.18 and 4 at 3.44 Å) and 2 Pb at 3.30 Å. The shortest Tl–Pb distance is 3.97 Å.", "Formation energy: −0.311 eV per atom, from hcp Tl (space group P6_3/mmc), fcc Pb (space group Fm-3m) and trigonal Te (space group P3_121).", "Magnetism: no moments survive from a start with parallel spins.", "Band gap (revPBE+D3): none, or under 0.05 eV, as the valence and conduction bands touch or nearly do. The density of states at the Fermi level, averaged over about 0.1 eV, is under 0.02 per eV per atom."]}, "run_times": {"this_calculation": ["revPBE+D3 single point, 3 runs (16 atoms): from 15 s (16 k-points, spin-polarised) to 22 s (75 k-points, spin-polarised, light settings) on 4 vCPUs (Intel Xeon), summing to 52 s.", "revPBE+D3 relaxation, 3 runs (16 atoms): from 11 s (75 k-points, 2 steps) to 15 s (75 k-points, 6 steps) on 16 vCPUs (AMD EPYC), summing to 39 s.", "revPBE+D3 single point with band energies, 2 runs (16 atoms, 5×5×5 k-mesh): 15 s (bands at 61 k-points) and 34 s (bands at 155 k-points) on 16 vCPUs (AMD EPYC).", "revPBE+D3 single point with band energies (16 atoms, 5×5×5 k-mesh, bands at 3 k-points): 26 s on 4 vCPUs (Intel Xeon).", "s-dftd3, D3 dispersion energies at several volumes (16 atoms): 1 s on 4 vCPUs (AMD EPYC).", "Together these used 29 vCPU-minutes."]}}